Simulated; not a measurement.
{"formula": "Sc2CrGaC", "space_group": "P4/mmm", "property": "altermagnetism and spin splitting", "method": {"name": "r²SCAN", "program": "dft", "known_error": "Its classing of a given order agreed with a second analysis for all 137 antiferromagnets in our tests, so it is as sure as the calculated order and structure."}, "notes": ["In the calculated order, spins are opposed in all of the Cr–Cr pairs at 4.02 Å and in none at 4.46 Å. The real crystal's pattern can be another.", "The remaining notes are on the crystal's structure and ground state.", "r²SCAN puts the magnetic metals Cr, Fe and Co too low in energy beside many of their compounds, so one that has been made can seem unstable, most of all where that element is among its competing phases.", "r²SCAN can give a metal moments that are too large, or that the real one lacks, and can choose the wrong order."], "values": {"is_altermagnet": false, "largest_spin_moment_within_a_sphere_μB": 2.43}, "structure": {"cell": {"a": 4.458, "c": 4.021}, "sites": [["Sc", "2e", 0, 0.5, 0.5], ["Cr", "1a", 0, 0, 0], ["Ga", "1c", 0.5, 0.5, 0], ["C", "1b", 0, 0, 0.5]], "relaxed_in": "r²SCAN", "starting_structure": "a calculated one from the Alexandria database"}, "ground_state": {"method": "r²SCAN", "program": "dft", "energy_above_hull_meV_per_atom": 45, "magnetic_order": "antiferromagnetic"}, "notes_on_the_results": {"notes": ["It isn't an altermagnet, since a translation takes one spin's atoms to the other's, which makes the two spins' bands the same at every k-point. None of the orders that were searched is one."]}}